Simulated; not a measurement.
{"formula": "BaAgScSe3", "space_group": "Cmcm", "property": "relaxed structure and formation energy", "method": {"name": "r²SCAN+rVV10", "program": "dft"}, "notes": ["A learned potential took the relaxation's first steps, and DFT finished it. No distortion of lower symmetry was looked for, except any that an order of spins or orbitals brings, so the crystal may be unstable against one.", "The hull is built from a list of measured and predicted phases of these elements, in the same method. Most of those were relaxed by a learned potential and then loosely by DFT, which in a few left the potential's cell as it was.", "In our tests the cohesive energies of 22 transition metals missed by 0.4 eV per atom on average, and a compound carries its elements' errors in proportion.", "A label such as Se1 counts that element's sites, in the structure's order.", "r²SCAN+rVV10 puts Cu's and Ag's filled d levels too high, so such a compound's gap is typically 0.6 to 1.1 eV too narrow, and can close."], "values": {"formation_energy_eV_per_atom": -1.667, "energy_above_hull_meV_per_atom": 27, "cohesive_energy_eV_per_atom": 4.62, "band_gap_eV": 1.17, "gap_is_direct": false, "least_direct_gap_eV": 1.4, "density_g_per_cm3": 5.81, "volume_Å3_per_atom": 25.1, "magnetic_order": "none", "dimensions_of_bonding": 3, "is_polar": false, "nearest_neighbours_Å": {"Ag–Se": 2.57, "Sc–Se": 2.81, "Ba–Se": 3.21}, "neighbours": {"Ag": "4 Se (2 at 2.57 and 2 at 2.59 Å) and 4 Sc at 3.36 Å [AgSe₄ tetrahedron, angles 107 to 116°]", "Ba": "8 Se (2 at 3.21, 4 at 3.42 and 2 at 3.45 Å)", "Sc": "6 Se at 2.81 Å and 4 Ag at 3.36 Å [ScSe₆ octahedron, angles 84 to 96°]", "Se1": "2 Ag at 2.59 Å, 2 Sc at 2.81 Å and 2 Ba at 3.21 Å", "Se2": "1 Ag at 2.57 Å, 2 Sc at 2.81 Å and 3 Ba (2 at 3.42 and 1 at 3.45 Å)"}, "shortest_distances_of_other_pairs_Å": {"Ag–Ba": 3.63}, "lowest_mixture_of_other_formulas": [{"formula": "BaSc2Se4", "space_group": "Pnma", "share_of_atoms": 0.583, "formation_energy_eV_per_atom": -2.143, "structure_is_by_analogy": true}, {"formula": "BaAg2Se2", "space_group": "Pnma", "share_of_atoms": 0.417, "formation_energy_eV_per_atom": -1.047, "structure_is_by_analogy": true}], "energy_above_that_mixture_meV_per_atom": 20}, "structure": {"cell": {"a": 4.149, "b": 13.963, "c": 10.398}, "sites": [["Ag", "4c", 0, 0.4651, 0.25], ["Ba", "4c", 0, 0.7517, 0.25], ["Sc", "4a", 0, 0, 0], ["Se", "4c", 0, 0.0759, 0.25], ["Se", "8f", 0, 0.3679, 0.0404]], "relaxed_in": "r²SCAN+rVV10", "before_relaxation": {"source": "a calculated one from the Alexandria database", "space_group": "Cmcm", "cell": {"a": 4.192, "b": 14.19, "c": 10.505}, "sites": [["Ag", "4c", 0, 0.4666, 0.25], ["Ba", "4c", 0, 0.7529, 0.25], ["Sc", "4a", 0, 0, 0], ["Se", "4c", 0, 0.077, 0.25], ["Se", "8f", 0, 0.3693, 0.0406]]}}, "notes_on_the_results": {"notes": ["Through its 4 Se, Ag shares edges with 3 Ba and 4 Sc, and corners with 2 Ag (Ag–Se–Ag 107°) and 4 Ba. Through its 8 Se, Ba shares faces with 2 Ba, edges with 3 Ag, 4 Ba and 6 Sc, and corners with 4 Ag and 4 Sc. Through its 6 Se, Sc shares edges with 4 Ag, 6 Ba and 2 Sc, and corners with 4 Ba and 2 Sc (Sc–Se–Sc 136°).", "The formation energy is relative to fcc Ag, bcc Ba, hcp Sc (ferromagnetic in r²SCAN+rVV10, unlike the real metal; the moments lower that metal by about 40 meV per Sc atom) and trigonal Se.", "The crystal lies 27 meV per atom above another structure of this formula, one from OQMD in space group Pnma. That structure has a formation energy of −1.694 eV per atom and 25.4 Å³ per atom, and is listed with 24 atoms in its primitive cell. On its own mesh of k-points, that structure's gap is 1.1 eV in r²SCAN+rVV10.", "No moments survive from a start with parallel spins.", "The band gap is indirect, from Γ to the zone-boundary point k = (0, 1, 0). The least direct gap lies at Γ. Here k is in the reciprocal axes of the conventional cell."], "on_the_method": {"known_error": "On compounds with a large volume per atom in our tests, it missed measured formation enthalpies by 0.06 eV per atom and volumes by 1.7% on average. Its competing phases and elements may have used any of our builds. Put on one zero, their energies agreed within 0.13 meV per atom in nine of ten, but about one magnetic run in fifty ended in another state."}}, "run_times": {"relaxation_and_ground_state": ["The learned potential PET-MAD, first guess at the structure, which DFT may not use (12 atoms): 13 s on 4 vCPUs (AMD EPYC).", "r²SCAN+rVV10 single point, 2 runs (12 atoms): 18 s (144 k-points) and 22 s (48 k-points, spin-polarised) on 4 vCPUs (AMD EPYC).", "r²SCAN+rVV10 relaxation (12 atoms, 48 k-points, 6 steps): 12 s on 16 vCPUs (AMD EPYC).", "r²SCAN+rVV10 single point with band energies (12 atoms, 48 k-points, bands at 52 k-points): 9 s on 16 vCPUs (AMD EPYC).", "r²SCAN+rVV10 single point with band energies (12 atoms, 48 k-points, bands at 8 k-points): 11 s on 4 vCPUs (AMD EPYC).", "Together these used 9.9 vCPU-minutes."]}}